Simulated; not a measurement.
{"formula": "Ba2CaMg3F12", "space_group": "R-3m", "property": "refractive index and optical absorption", "method": {"name": "r²SCAN by independent particles, moved to HSE06's gap, without excitons, local fields, phonons or spin–orbit coupling", "program": "dft", "known_error": "In our tests on 54 crystals with direct gaps over 1.2 eV, it missed the refractive index measured below the gap by 3% on average, while Abbe numbers were about a quarter too high, and absorption near the edge was often only half the measured."}, "notes": ["The onsets rest on HSE06's gap, which is too narrow in such halides, and leave out excitons, which lower a real edge and so take back part of that error. In our tests on five, that gap lay from 1.5 eV under the measured edge of absorption to 0.3 above it.", "The remaining notes are on the crystal's structure and ground state.", "The gap of a halide in r²SCAN is typically 25 to 35% too narrow, by our tests."], "values": {"refractive_index_at_long_wavelengths": 1.47, "electronic_permittivity": 2.15, "refractive_index_at_589_nm": 1.47, "refractive_index_at_589_nm_by_polarisation": {"across c": 1.47, "along c": 1.48}, "birefringence_at_long_wavelengths": 0.006, "birefringence_at_589_nm": 0.006, "abbe_number": 96, "onset_of_direct_absorption_at_1_per_μm_eV": 9.1, "onset_above_band_gap_eV": 0.23, "onset_of_direct_absorption_at_10_per_μm_eV": 9.63, "direct_absorption_at_589_nm_per_μm": 0, "efficiency_of_an_ideal_solar_cell_0.5_μm_thick_by_direct_absorption_percent": 0.0}, "structure": {"cell": {"a": 7.183, "c": 16.701}, "sites": [["Ba", "6c", 0, 0, 0.3885], ["Ca", "3a", 0, 0, 0], ["Mg", "9d", 0.5, 0, 0.5], ["F", "18h", 0.1334, 0.8666, 0.1444], ["F", "18h", 0.1486, 0.8514, 0.7146]], "relaxed_in": "r²SCAN", "starting_structure": "a calculated one from the Alexandria database"}, "ground_state": {"method": "r²SCAN", "program": "dft", "energy_above_hull_meV_per_atom": 88, "magnetic_order": "none"}, "notes_on_the_results": {"notes": ["Every transition is moved up by 1.28 eV, which makes the least direct gap 8.95 eV, as in HSE06. The band gap in HSE06 is 8.88 eV, and without phonons nothing is absorbed between the two.", "The transition across r²SCAN's least direct gap, at Γ, is forbidden or nearly so: its Kane energy 2|p|²/m is under 0.01 eV. The first transition at that point whose mean Kane energy is 1 eV or more lies 0.13 eV higher.", "The polarisations' onsets lie close together: their spread, from where one reaches 1 per μm to where all do, is 0.06 eV.", "Up to 16 eV, the mean ε₂, smoothed by 0.1 eV, has a peak of 2.5 at 11.6 eV."]}, "run_times": {"this_property": ["HSE06 single point with band energies (18 atoms, 3×3×3 k-mesh, bands at 3 k-points): 18 s on 16 vCPUs (AMD EPYC).", "r²SCAN single point with independent-particle optics (18 atoms, 4×4×4 k-mesh, 152 bands, k·p interpolation between the k-points): 1.8 min on 4 vCPUs (AMD EPYC).", "r²SCAN single point with independent-particle optics (18 atoms, 4×4×4 k-mesh, 1 k-point for the optics, 59 empty bands): 17 s on 4 vCPUs (AMD EPYC).", "Together these used 13 vCPU-minutes."]}}